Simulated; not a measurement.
{"formula": "Ir2CrAl", "space_group": "P4/mmm", "property": "electric field gradients and quadrupole couplings", "method": {"name": "r²SCAN", "program": "dft", "known_error": "These runs use the DFT code's usual PAW data, as the ground state did."}, "notes": ["The gradients are for atoms at rest. Vzz is the tensor's principal value of largest size. A coupling is the size of eQVzz/h, for the isotope's tabulated quadrupole moment Q (Stone, IAEA, INDC(NDS)-0833, 2021).", "Spin–orbit coupling is left out, which can move the gradients at and beside Ir. In our tests it moved some heavy elements' by next to nothing, and Bi's in Bi₂Se₃ by over half.", "The gradients are those of the magnetic state, whose order, uneven filling of the orbitals or slight distortion can give a site a gradient or an asymmetry that the structure's symmetry forbids. Where it makes a site's atoms differ, the largest is given. An NQR line leaves out the hyperfine field of that order, which would split it.", "The remaining notes are on the crystal's structure and ground state.", "r²SCAN puts the magnetic metals Cr, Fe and Co too low in energy beside many of their compounds, so one that has been made can seem unstable, most of all where that element is among its competing phases.", "r²SCAN can give a metal moments that are too large, or that the real one lacks, and can choose the wrong order."], "caution": "Some of these results are doubtful; see the notes after them.", "values": {"sites": {"Ir": {"Vzz_1e21_V_per_m2": 18.1, "asymmetry": 0.0, "Vzz_axis": "along c", "isotope": "191Ir", "quadrupole_coupling_size_MHz": 357, "highest_NQR_line_MHz": 179}, "Cr": {"Vzz_1e21_V_per_m2": -1.68, "asymmetry": 0.0, "isotope": "53Cr", "quadrupole_coupling_size_MHz": 6.1, "highest_NQR_line_MHz": 3.05}, "Al": {"Vzz_1e21_V_per_m2": -0.67, "asymmetry": 0.0, "isotope": "27Al", "quadrupole_coupling_size_MHz": 2.36, "highest_NQR_line_MHz": 0.708}}}, "structure": {"cell": {"a": 2.847, "c": 6.69}, "sites": [["Ir", "2g", 0, 0, 0.2599], ["Cr", "1c", 0.5, 0.5, 0], ["Al", "1d", 0.5, 0.5, 0.5]], "relaxed_in": "r²SCAN", "starting_structure": "a calculated one from the Alexandria database"}, "ground_state": {"method": "r²SCAN", "program": "dft", "energy_above_hull_meV_per_atom": 18, "magnetic_order": "antiferromagnetic"}, "notes_on_the_results": {"notes": ["By Löwdin's projections in the DFT code, Ir's d orbitals hold 8.09 electrons, and dxy + dx²−y² − (dxz + dyz)/2 − dz² is −0.06, with z along the axis of Vzz. These counts move charge from anions to cations, so they compare only between sites with like neighbours, and to about 0.03 electron. A positive imbalance makes Vzz more positive, but uneven p orbitals, which aren't counted, often outweigh it.", "The gradient at Ir is less sure than the known error says.", "At Cr and Al, a coarser mesh of k-points may change the gradient by up to a quarter, or by 0.04 × 10²¹ V/m² where it is small."]}, "run_times": {"this_property": ["r²SCAN single point with electric field gradients (8 atoms, 3,888 k-points, spin-polarised): 78 s on 16 vCPUs (Intel Xeon).", "r²SCAN single point with electric field gradients on a coarser k-mesh as a check (8 atoms, 1,728 k-points, spin-polarised): 99 s on 4 vCPUs (Intel Xeon).", "r²SCAN single point (8 atoms, 800 k-points, spin-polarised): 45 s on 4 vCPUs (Intel Xeon).", "Together these used 30 vCPU-minutes."]}}